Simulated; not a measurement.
{"formula": "FePd3", "space_group": "Pm-3m", "property": "relaxed structure and ground state", "method": {"name": "r²SCAN", "program": "VASP 6.6.1", "in_general": "The crystal is relaxed with density functional theory in VASP, a plane-wave PAW code, using r²SCAN, a meta-GGA functional, with spin. DFT starts from a learned potential's guess (PET-MAD or PET-OMat) where that lies near the starting structure, and from the starting structure too where the guess goes far. A few collinear magnetic orders are tried wherever a moment survives, and the relaxation keeps the starting symmetry unless such an order lowers it. All this is at 0 K, for perfectly ordered crystals, without zero-point energy, spin–orbit coupling, a Hubbard U or long-range dispersion forces. VASP gives the energies, forces and stresses, and our own optimiser moves the atoms and the cell, with the stress corrected for the finite cutoff.", "caveats": ["In our tests r²SCAN made most magnetic metals' net moments too large, a few by over half. A weak moment can be several times too large, and even a large one may not be real.", "r²SCAN puts the magnetic metals Cr, Fe and Co too low in energy beside many of their compounds, so one that has been made can seem unstable, most of all where that element is among its competing phases. In our tests, the formation energies of CoSb, Co₂P, Zr₂Co, HfCo₂, FeGe, FeSi and Cr₃Si lay about 0.1 to 0.2 eV per atom above measured ones, but those of Pt's alloys with Cr or Fe (CrPt₃, FePt, FePt₃ and Fe₃Pt) lay about as far below."]}, "notes": ["r²SCAN puts the magnetic metals Cr, Fe and Co too low in energy beside many of their compounds, so one that has been made can seem unstable, most of all where that element is among its competing phases. In our tests, the formation energies of CoSb, Co₂P, Zr₂Co, HfCo₂, FeGe, FeSi and Cr₃Si lay about 0.1 to 0.2 eV per atom above measured ones, but those of Pt's alloys with Cr or Fe (CrPt₃, FePt, FePt₃ and Fe₃Pt) lay about as far below.", "In our tests r²SCAN made most magnetic metals' net moments too large, a few by over half. A weak moment can be several times too large, and even a large one may not be real."], "values": {"volume_Å3_per_atom": 14.4, "density_g_per_cm3": 10.81, "formation_energy_eV_per_atom": -0.154, "cohesive_energy_eV_per_atom": 4.39, "band_gap_eV": 0.0, "magnetic_order": "ferromagnetic", "net_spin_moment_μB_per_formula_unit": 4.45, "largest_atomic_spin_moment_μB": 3.57}, "structure": {"cell": {"a": 3.862}, "sites": [["Fe", "1a", 0, 0, 0], ["Pd", "3c", 0, 0.5, 0.5]], "relaxed_in": "r²SCAN", "starting_structure": "a calculated one from the Materials Project", "before_relaxation": {"space_group": "Pm-3m", "cell": {"a": 3.865}, "sites": [["Fe", "1a", 0, 0, 0], ["Pd", "3c", 0, 0.5, 0.5]]}}, "notes_on_the_results": {"notes": ["Relaxed FePd₃: space group Pm-3m, 4 atoms in the primitive cell, 14.40 Å³ per atom, 10.81 g/cm³", "Neighbours: Fe has 12 Pd at 2.73 Å [cuboctahedron]. Pd has 4 Fe at 2.73 Å and 8 Pd at 2.73 Å [cuboctahedron]. The shortest Fe–Fe distance is 3.86 Å.", "Formation energy: −0.154 eV per atom, from ferromagnetic bcc Fe (space group Im-3m) and fcc Pd (space group Fm-3m, ferromagnetic in r²SCAN, unlike the real metal; the moments lower it by about 10 meV per atom).", "Cohesive energy: 4.39 eV per atom, from free atoms. The elements' own are Fe 4.66, Pd 4.09.", "Magnetism: ferromagnetic, with a net moment of 4.45 μB per formula unit (μ₀M = 0.900 T). The moments within atomic spheres, whose radii are about 0.4 of each atom's shortest bond and so grow with it, are Fe 3.57, Pd 0.35 μB.", "This is the lowest state found from seven collinear starts. On the structure relaxed from parallel spins, rougher runs with fewer k-points give the states these energies in meV per Fe, by the share of Fe–Fe pairs that are opposed: parallel, 0; 1/3 at 3.86 Å, +69; 1/6 at 3.86 Å, +77; 2/3 at 3.86 Å, +108; all at 3.86 Å, +157. With each relaxed and with the full k-points, the best other state lies 91 meV per Fe higher. The list leaves out the state without moments, which lies at +2438.", "Band gap (r²SCAN): none, so it is a metal. The density of states at the Fermi level, averaged over about 0.1 eV, is 0.46 per eV per atom. Its spin polarisation is 46%, in favour of the minority spin."]}, "run_times": {"this_calculation": ["VASP, r²SCAN single point, 9 runs (light settings): from 47 s (4 atoms, 5×5×5 k-mesh, spin-polarised) to 5.7 min (8 atoms, 216 k-points, spin-polarised) on 4 vCPUs, summing to 27 min.", "VASP, r²SCAN single point, 4 runs (spin-polarised): from 3.7 min to 24 min (both of those: 8 atoms, 384 k-points) on 16 vCPUs, summing to 55 min.", "The learned potential PET-OMat, finite-difference Hessian to precondition DFT's relaxation, 3 runs: from 10 s to 11 s (both of those: 4 atoms) on 4 vCPUs (AMD EPYC), summing to 31 s.", "VASP, r²SCAN relaxation (4 atoms, 500 k-points, spin-polarised, 3 steps): 4.9 min on 4 vCPUs (AMD EPYC).", "VASP, r²SCAN relaxation, 3 runs (spin-polarised): from 2.6 min (4 atoms, 2,048 k-points, 2 steps) to 35 min (8 atoms, 192 k-points, 3 steps) on 16 vCPUs, summing to 46 min.", "VASP, r²SCAN single point with band energies (4 atoms, 2,048 k-points, bands at 85 k-points, spin-polarised): 2.4 min on 16 vCPUs (Intel Xeon).", "Together these used 30 vCPU-hours."]}}